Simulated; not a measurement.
{"material": "amorphous SiO₂/largely crystalline HfO₂ with an oxide layer of 75% P and 25% Ti", "family": "dipole layers between amorphous silica and largely crystalline hafnia", "design": {"dopant": "P", "codopant": "Ti", "share": 25}, "added_cations_1e14_per_cm2": {"P": 5.44, "Ti": 1.81}, "method": "Learned potentials made this structure. NEP89 quenched the two films, and PET-MAD relaxed them, and then, with every mass set to 25 u, melted the middle of the stack at 5000 K, held it at 3200 K for 4.5 ps, cooled it to 1400 K in 9 ps and then to 100 K, and relaxed it. r²SCAN at 500 eV (PAW, Γ point, dipole correction) then relaxed it for up to 12 steps, towards 0.12 eV/Å. Atoms tagged 0 stayed where the potentials put them, and those tagged 2 moved as one body. The undoped stacks' and crystalline oxides' values were calculated beforehand in the DFT code, with the same PAW files. A threshold shift is the vacuum step of a blank, which is the same stack with a layer of HfO₂, less this stack's. Each film's order is measured by the strongest Bragg peak of its outermost 12 cations, which is 1 in a perfect crystal. With only that many atoms, even a glass has a sizeable peak by chance. They are mostly atoms that are held during the melt, so either film can be less ordered nearer the layer. A cell counts only if a chain of bonds to oxygen joins the silica to the hafnia. By our own rule, a bond is within 1.25 times the sum of two covalent radii, or 3.1 Å for Ag, Cd, Hg, Tl, Pb, Bi and Po. This test wasn't applied to the blank's cells, or to those of the check against measurements. In trials with P alone, no chain of bonds joined the silica to the hafnia in 3 of 16 cells. The shift of such a cell is that of two separate faces with the oxide between them, and not of a bonded gate stack.", "check_against_measurements": "This method missed its check: for six elements, differences between mean shifts were 0.32 V off, where 0.25 was allowed and predicting no change gives 0.44. That supports a large change's direction, and not its size. The other quantities are unchecked. No measured shift was compared for P. Measured with Ti alone, in other stacks: about +0.25 V for 1 nm of its oxide (Maeng et al., Applied Physics Letters 96, 082905, 2010).", "limits": "There is no silicon channel, gate metal or fixed charge, and the layer was put at the interface by hand. The potentials have no explicit long-range electrostatics. PET-MAD's energies favour large dipoles more than r²SCAN's do, so it probably exaggerates differences between layers. The slab's free faces can set its gap. The melt's height is fixed by an assumed volume for each oxide, which the added thickness mostly repeats.", "zero_of_the_shifts": "The blank only adds HfO₂ to HfO₂, which should shift nothing, yet its vacuum step lies 0.26 ± 0.05 V from that of the stack with no layer, for an unknown cause. So the zero of these shifts is unsure by about that much, and those from the blank were mostly more negative than the measured ones.", "threshold_shift_of_all_cells_V": {"mean": -0.419, "standard_error": 0.09, "cells": 112, "mean_from_the_stack_with_no_layer": -0.178}, "r2SCAN": {"vacuum_step_hafnia_less_silica_eV": -0.366, "slab_gap_eV": 2.138, "highest_filled_state_shares": {"O": 0.95, "Si": 0.0, "Hf": 0.05, "Ti": 0.0, "P": 0.0}, "lowest_empty_state_shares": {"O": 0.21, "Si": 0.0, "Hf": 0.03, "Ti": 0.75, "P": 0.01}, "threshold_shift_V": -1.127, "largest_force_left_eV_per_angstrom": 0.079, "dopants": {"P": {"effective_coordination_number": 3.88, "oxygen_bond_angstrom": 1.533, "share_of_its_oxygens_on_Si": 0.19, "share_of_its_oxygens_on_Hf": 0.48}, "Ti": {"effective_coordination_number": 3.76, "oxygen_bond_angstrom": 1.808, "share_of_its_oxygens_on_Si": 0.14, "share_of_its_oxygens_on_Hf": 0.43}}, "strongest_Bragg_peak_of_the_outermost": {"Hf": 1.0, "Si": 0.38}, "fewest_bonds_to_cut_to_part_the_films": 5, "Si_O_Si_bridges": 44, "oxygens_on_one_Si": 8, "O_O_bonds": 0}, "HSE06_on_that_structure": {"vacuum_step_hafnia_less_silica_eV": -0.406, "slab_gap_eV": 3.354}, "structure_from_the_learned_potentials": {"cell_angstrom": [10.5, 10.5, 30.0], "elements": "O Si Si O O Si Si O O Si O O Si O O O O O Si O O O O O O O O O Si O O Si O O O Si Si O O O Si O O O Si O O Si O O Si Si Si O Si O O O O Si O O Si Si Si O Si Si O O O O Hf Hf O Hf Hf O O O Hf Hf O O O O O O O O O O Hf O O O Hf Hf Hf O O O O O O Hf O Hf O O O O O O O O O Hf Hf Hf O O O Hf O O O Hf O O Hf Hf Hf O O Hf O O Hf O O Hf O Hf Ti Ti O O O P O P O O O O O O O P O O O O P P O O O P O", "tags": "100010111110100100110000101010101110111100001000010111000110101000100110121112112212122212122221121221112221121211222221211111121211212222111122111111111111111111111111111", "positions_angstrom": [[10.258, 0.15, 9.926], [2.773, 7.508, 6.104], [5.548, 6.995, 6.908], [3.584, 1.217, 7.849], [0.375, 1.365, 14.549], [3.217, 6.475, 8.615], [10.348, 4.946, 10.619], [8.492, 2.46, 14.515], [4.994, 10.453, 10.152], [2.666, 1.058, 12.131], [8.258, 2.485, 9.259], [2.497, 7.604, 7.704], [9.354, 1.192, 14.026], [8.548, 8.969, 5.946], [0.393, 4.509, 6.683], [10.062, 8.993, 11.91], [6.854, 7.806, 7.42], [10.115, 5.268, 9.046], [4.103, 1.143, 9.425], [3.368, 10.223, 12.778], [9.142, 8.653, 8.517], [6.147, 5.694, 6.147], [2.276, 0.732, 5.717], [8.913, 0.657, 7.483], [1.369, 4.352, 10.807], [10.33, 0.14, 5.339], [9.206, 0.905, 12.441], [8.212, 4.478, 7.39], [10.267, 0.056, 11.545], [4.796, 1.503, 5.567], [9.195, 3.901, 11.198], [2.027, 4.667, 6.637], [2.868, 6.541, 10.193], [5.83, 9.523, 15.881], [5.219, 2.258, 9.687], [0.05, 9.358, 8.937], [5.386, 3.842, 9.592], [1.127, 0.664, 12.114], [2.942, 1.355, 10.547], [1.965, 8.007, 12.171], [6.69, 4.342, 6.847], [7.545, 0.778, 5.223], [4.416, 7.71, 5.952], [2.776, 3.269, 6.227], [6.431, 0.39, 10.888], [5.593, 3.934, 7.99], [2.401, 5.958, 5.669], [9.656, 5.201, 7.498], [9.346, 6.672, 6.887], [7.003, 1.861, 11.468], [8.824, 0.057, 5.951], [2.807, 5.116, 11.0], [0.566, 7.844, 11.355], [0.874, 8.288, 9.819], [1.202, 10.078, 6.044], [2.55, 5.073, 8.125], [4.798, 6.534, 8.269], [10.408, 6.37, 11.428], [4.059, 4.368, 10.308], [6.364, 1.635, 5.98], [6.706, 4.258, 10.431], [6.475, 1.238, 7.562], [7.831, 3.108, 10.699], [3.366, 1.736, 6.334], [7.773, 1.135, 8.546], [0.888, 9.844, 7.635], [3.161, 8.643, 13.001], [8.456, 7.984, 7.212], [6.737, 3.186, 5.735], [3.076, 5.265, 12.585], [7.482, 0.044, 9.709], [1.851, 8.677, 5.451], [4.437, 7.127, 19.715], [4.632, 2.163, 24.351], [4.707, 5.496, 18.543], [4.659, 3.846, 20.564], [4.197, 9.928, 17.217], [2.881, 1.015, 24.775], [10.069, 4.035, 16.514], [8.008, 8.596, 19.579], [2.879, 10.081, 23.248], [6.384, 10.079, 23.246], [3.58, 5.939, 15.596], [4.632, 3.416, 22.769], [5.777, 0.809, 18.244], [6.384, 8.706, 24.716], [9.882, 8.706, 24.727], [8.143, 8.668, 22.765], [6.323, 10.448, 21.022], [2.879, 6.268, 24.776], [5.116, 4.143, 14.761], [4.632, 0.692, 22.96], [9.879, 4.826, 23.252], [8.131, 5.944, 22.957], [6.383, 1.014, 24.774], [3.225, 0.418, 18.506], [8.187, 3.747, 20.568], [4.631, 7.414, 24.348], [1.732, 1.58, 15.908], [1.123, 8.668, 22.765], [8.134, 3.418, 22.768], [9.926, 10.005, 21.137], [3.214, 8.061, 16.953], [4.044, 2.089, 20.402], [1.131, 0.695, 22.959], [2.878, 4.827, 23.254], [4.63, 5.941, 22.962], [1.077, 8.847, 20.655], [6.409, 4.477, 21.257], [6.383, 3.456, 24.722], [2.801, 9.915, 21.111], [8.134, 0.695, 22.956], [8.187, 5.481, 19.525], [10.334, 7.195, 20.681], [1.13, 3.417, 22.772], [2.877, 8.707, 24.716], [6.381, 6.266, 24.775], [8.134, 2.162, 24.35], [6.381, 4.828, 23.251], [3.375, 4.038, 14.078], [4.632, 8.666, 22.765], [4.784, 8.888, 18.954], [7.327, 4.75, 16.254], [8.194, 0.001, 20.226], [8.629, 1.94, 20.067], [5.159, 3.041, 17.145], [9.997, 4.568, 21.155], [8.133, 7.414, 24.347], [2.414, 7.291, 20.191], [9.877, 3.454, 24.726], [8.021, 7.065, 20.663], [4.4, 0.185, 20.184], [1.128, 7.415, 24.349], [2.966, 4.865, 21.037], [9.878, 6.262, 24.777], [9.882, 10.076, 23.25], [9.881, 1.011, 24.777], [1.129, 5.942, 22.961], [5.378, 5.075, 16.553], [1.254, 5.017, 18.535], [0.56, 1.042, 17.401], [1.098, 5.619, 20.474], [2.881, 3.457, 24.727], [1.13, 2.161, 24.354], [1.095, 4.886, 16.8], [8.391, 3.395, 16.101], [9.961, 8.025, 14.391], [5.997, 7.033, 16.109], [6.336, 3.073, 19.29], [10.344, 10.237, 17.805], [3.011, 2.302, 13.141], [6.172, 2.267, 17.99], [1.321, 6.629, 16.038], [3.159, 0.354, 15.74], [8.073, 8.375, 16.072], [8.791, 10.324, 14.786], [0.715, 9.436, 18.734], [6.799, 8.169, 13.975], [8.95, 0.031, 18.22], [9.348, 8.964, 15.304], [2.804, 8.127, 14.538], [6.007, 7.042, 20.806], [2.2, 3.599, 15.818], [6.821, 7.416, 11.557], [6.192, 8.336, 12.479], [6.589, 8.282, 15.529], [10.344, 9.329, 16.479], [4.662, 8.056, 12.717], [7.555, 2.245, 17.269], [2.731, 7.222, 15.791], [6.424, 9.875, 12.206]]}, "structure_after_r2SCAN": {"cell_angstrom": [10.5, 10.5, 30.0], "elements": "O Si Si O O Si Si O O Si O O Si O O O O O Si O O O O O O O O O Si O O Si O O O Si Si O O O Si O O O Si O O Si O O Si Si Si O Si O O O O Si O O Si Si Si O Si Si O O O O Hf Hf O Hf Hf O O O Hf Hf O O O O O O O O O O Hf O O O Hf Hf Hf O O O O O O Hf O Hf O O O O O O O O O Hf Hf Hf O O O Hf O O O Hf O O Hf Hf Hf O O Hf O O Hf O O Hf O Hf Ti Ti O O O P O P O O O O O O O P O O O O P P O O O P O", "tags": "100010111110100100110000101010101110111100001000010111000110101000100110121112112212122212122221121221112221121211222221211111121211212222111122111111111111111111111111111", "positions_angstrom": [[10.28, 0.174, 9.884], [2.773, 7.508, 6.104], [5.548, 6.995, 6.908], [3.584, 1.217, 7.849], [0.301, 1.358, 14.503], [3.217, 6.475, 8.615], [10.322, 4.939, 10.617], [8.418, 2.472, 14.364], [5.002, 10.445, 10.1], [2.655, 0.991, 12.096], [8.248, 2.485, 9.26], [2.497, 7.604, 7.704], [9.298, 1.201, 13.934], [8.548, 8.969, 5.946], [0.393, 4.509, 6.683], [9.965, 8.993, 11.823], [6.854, 7.806, 7.42], [10.115, 5.268, 9.046], [4.085, 1.13, 9.416], [3.398, 10.17, 12.713], [9.142, 8.653, 8.517], [6.147, 5.694, 6.147], [2.276, 0.732, 5.717], [8.913, 0.657, 7.483], [1.346, 4.356, 10.791], [10.33, 0.14, 5.339], [9.208, 0.963, 12.332], [8.212, 4.478, 7.39], [10.252, 0.051, 11.498], [4.796, 1.503, 5.567], [9.173, 3.896, 11.196], [2.027, 4.667, 6.637], [2.858, 6.547, 10.186], [5.774, 9.481, 15.61], [5.165, 2.268, 9.694], [0.05, 9.358, 8.937], [5.361, 3.844, 9.592], [1.13, 0.547, 12.119], [2.897, 1.292, 10.507], [1.896, 8.012, 12.149], [6.69, 4.342, 6.847], [7.545, 0.778, 5.223], [4.416, 7.71, 5.952], [2.776, 3.269, 6.227], [6.425, 0.367, 10.864], [5.593, 3.934, 7.99], [2.401, 5.958, 5.669], [9.656, 5.201, 7.498], [9.346, 6.672, 6.887], [6.969, 1.843, 11.446], [8.824, 0.057, 5.951], [2.781, 5.123, 10.991], [0.501, 7.842, 11.341], [0.853, 8.267, 9.806], [1.202, 10.078, 6.044], [2.55, 5.073, 8.125], [4.798, 6.534, 8.269], [10.363, 6.359, 11.428], [4.042, 4.379, 10.31], [6.364, 1.635, 5.98], [6.685, 4.24, 10.43], [6.475, 1.238, 7.562], [7.811, 3.096, 10.703], [3.366, 1.736, 6.334], [7.773, 1.135, 8.546], [0.888, 9.844, 7.635], [3.162, 8.592, 12.919], [8.456, 7.984, 7.212], [6.737, 3.186, 5.735], [3.018, 5.28, 12.574], [7.495, 0.036, 9.698], [1.851, 8.677, 5.451], [4.508, 7.039, 19.6], [4.711, 2.012, 24.167], [4.76, 5.452, 18.382], [4.726, 3.706, 20.426], [4.187, 9.852, 17.064], [2.96, 0.864, 24.591], [10.076, 3.995, 16.383], [8.107, 8.462, 19.413], [2.958, 9.93, 23.064], [6.463, 9.928, 23.062], [3.518, 5.849, 15.545], [4.711, 3.265, 22.585], [5.776, 0.729, 18.007], [6.463, 8.556, 24.532], [9.961, 8.554, 24.543], [8.222, 8.517, 22.58], [6.381, 10.32, 20.845], [2.958, 6.116, 24.592], [5.108, 4.108, 14.614], [4.711, 0.541, 22.776], [9.958, 4.675, 23.068], [8.21, 5.793, 22.772], [6.462, 0.863, 24.59], [3.243, 0.328, 18.36], [8.257, 3.62, 20.381], [4.71, 7.263, 24.164], [1.703, 1.516, 15.832], [1.202, 8.517, 22.58], [8.213, 3.267, 22.583], [10.012, 9.889, 20.959], [3.152, 7.996, 16.859], [4.097, 1.959, 20.225], [1.21, 0.544, 22.775], [2.957, 4.676, 23.07], [4.709, 5.79, 22.777], [1.138, 8.719, 20.471], [6.49, 4.356, 21.07], [6.462, 3.305, 24.538], [2.867, 9.776, 20.929], [8.213, 0.544, 22.772], [8.265, 5.342, 19.314], [10.404, 7.065, 20.519], [1.209, 3.266, 22.588], [2.956, 8.556, 24.532], [6.46, 6.115, 24.591], [8.213, 2.011, 24.166], [6.46, 4.677, 23.067], [3.355, 3.986, 14.008], [4.712, 8.515, 22.58], [4.822, 8.79, 18.778], [7.327, 4.752, 16.114], [8.262, -0.137, 20.086], [8.653, 1.805, 19.869], [5.162, 2.986, 16.986], [10.065, 4.437, 20.968], [8.212, 7.263, 24.163], [2.474, 7.161, 20.055], [9.956, 3.303, 24.542], [8.123, 6.918, 20.478], [4.459, 0.064, 20.041], [1.207, 7.264, 24.165], [3.04, 4.73, 20.864], [9.957, 6.111, 24.593], [9.961, 9.925, 23.066], [9.96, 0.86, 24.593], [1.208, 5.792, 22.777], [5.381, 5.029, 16.428], [1.326, 4.925, 18.37], [0.56, 0.958, 17.326], [1.174, 5.49, 20.334], [2.96, 3.306, 24.543], [1.21, 2.01, 24.17], [1.104, 4.842, 16.653], [8.381, 3.395, 15.962], [9.9, 8.001, 14.22], [5.933, 7.009, 15.955], [6.362, 2.957, 19.116], [10.339, 10.137, 17.658], [2.989, 2.255, 13.065], [6.183, 2.189, 17.803], [1.263, 6.598, 15.877], [3.083, 0.257, 15.606], [8.024, 8.346, 15.902], [8.718, 10.3, 14.617], [0.707, 9.273, 18.534], [6.776, 8.022, 13.796], [8.939, -0.088, 18.06], [9.295, 8.944, 15.135], [2.868, 8.043, 14.443], [6.103, 6.93, 20.638], [2.191, 3.519, 15.71], [6.794, 7.446, 11.324], [6.168, 8.284, 12.325], [6.546, 8.23, 15.343], [10.322, 9.319, 16.272], [4.639, 7.991, 12.54], [7.565, 2.191, 17.078], [2.693, 7.156, 15.696], [6.404, 9.838, 12.158]]}, "notes_on_the_results": {"note": "This is one small cell. Its step scatters from cell to cell by 0.6 to 1.2 V, depending on the layer, so only the mean of many is a prediction. A state's shares are as the DFT code divides it among the atoms, and another division would give other shares. In 32 of the 112 cells in the mean, cutting 3 bonds or fewer would part the two films. The other 80 have a mean shift of −0.44 ± 0.11 V."}, "run_times": ["melt and quench of 2 cells with the learned potential PET-MAD, 64 runs (171 atoms): 2,286 to 6,537 s each on 4 vCPUs (AMD EPYC, Intel Xeon).", "r²SCAN relaxation, 127 runs (171 atoms): 95 to 1,172 s each on 16 vCPUs (AMD EPYC, Intel Xeon).", "HSE06 single point, 3 runs (171 atoms): 509 to 821 s each on 16 vCPUs (AMD EPYC, Intel Xeon)."]}